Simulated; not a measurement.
{"formula": "Gd3Pd2", "space_group": "P2_1/c", "property": "orbital make-up of the electronic states", "method": {"name": "r²SCAN, with Löwdin's projections of the states", "program": "our DFT code", "known_error": "In our tests on 61 crystals, our DFT code and VASP agreed within 0.05 eV on a centre and 1 point on a share nine times in ten, but another choice of orbitals often changes a share by 10 to 60% of itself, and typically moves a centre by 0.1 eV, or by 0.3 for an early metal's d and 0.7 for a metal's p."}, "notes": ["Our DFT code projects the states on free atoms' orbitals, made orthogonal by Löwdin's method, and our own script averages over energy, so counts and shares are approximate.", "A shell's centre is the mean energy of the middle 80% of its filled states, over all its element's atoms, and its marks are the means around their 10% and 90% points. Its count includes its share of the bonds, so a formally empty shell has one too.", "r²SCAN puts Gd's filled 4f states about 3 eV too high, and its empty ones too low.", "Energies are from the Fermi level, and states are counted down to −12 eV, or −17 for Gd 5d. A shell may have gaps between its marks, so its centre is a mean and needn't be a level. Weight in a distant band can pull a mark far out, and the centre too.", "Densities of states are of both spins, and are converged to about 5%, except beside narrow peaks and in dips. Those at the Fermi level are averaged over about 0.1 eV, so beside a steep edge they take in its tail.", "The rest of the states lies in shells that aren't named, such as most elements' outer s, or in no orbital, as between the atoms. Most metals' empty p shells aren't projected on, so their neighbours' counts and shares take in part of that weight.", "The d shell of Gd is wide enough to take in part of the neighbours' states, so its weight in the filled states and at the Fermi level can be too high.", "These states are calculated without spin–orbit coupling, which would split Gd 4f.", "The remaining notes are on the crystal's structure and ground state.", "r²SCAN can choose the wrong magnetic order in a metal."], "caution": "The crystal's structure or ground state is in some doubt; see the notes after the results.", "values": {"filled_shells": {"Gd 5d": {"electrons_per_atom": 2.0, "centre_eV": -1.9, "lower_mark_eV": -4.0, "upper_mark_eV": -0.2}, "Gd 4f": {"electrons_per_atom": 7.0, "centre_eV": -5.59, "lower_mark_eV": -5.6, "upper_mark_eV": -5.5}, "Pd 4d": {"electrons_per_atom": 9.3, "centre_eV": -3.46, "lower_mark_eV": -4.1, "upper_mark_eV": -2.6}}, "states_at_the_fermi_level_per_eV_per_atom": 0.71, "mean_states_per_eV_per_atom_in_ranges_from_the_fermi_level": {"−1.5 to 0 eV": 0.56, "−0.3 to 0 eV": 0.76, "0 to 0.3 eV": 0.84, "0 to 1.5 eV": 1.72}, "shares_at_the_fermi_level_percent": {"Gd 5d": 73, "Pd 4d": 6, "Gd 4f": 4, "the rest": 18}, "states_at_the_fermi_level_per_eV_per_atom_of_its_element": {"Gd 5d": 0.86, "Gd 4f": 0.043, "Pd 4d": 0.11}}, "structure": {"cell": {"a": 4.024, "b": 8.155, "c": 7.473, "beta": 90.51}, "sites": [["Gd", "2a", 0, 0, 0], ["Gd", "4e", 0.4963, 0.1706, 0.3408], ["Pd", "4e", 0.0046, 0.628, 0.868]], "relaxed_in": "r²SCAN", "starting_structure": "a calculated one from the Materials Project"}, "ground_state": {"method": "r²SCAN", "program": "our DFT code", "energy_above_hull_meV_per_atom": 35, "magnetic_order": "antiferromagnetic", "kind_of_order_is_decided_in_this_method": false}, "notes_on_the_results": {"notes": ["Within 1.5 eV of the Fermi level the density of states, per eV and atom and averaged over about 0.1 eV, is highest (9.32) at the upper end of that range. Within 1.5 eV of the Fermi level it is lowest (0.38) at −1.25 eV.", "The remaining notes are on the crystal's structure and ground state.", "The crystal's structure is within 0.1 Å of space group Pbam.", "The crystal's relaxation began in space group P4/mbm with 10 atoms in the primitive cell, and didn't keep that symmetry.", "Another structure of this formula, one built by analogy with a form of Gd₃Ni₂, in space group C2/m, lies 22 meV per atom below the crystal.", "The magnetic order is undecided, since the lowest states are too close to rank with confidence."]}, "run_times": {"this_property": ["Our DFT code, r²SCAN single point with density of states (20 atoms, 5×5×5 k-mesh, 576-point k-mesh for the density of states, spin-polarised): 3.2 min on 16 vCPUs (AMD EPYC)."]}}